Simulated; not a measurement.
{"fragment": "AlH(hfac)", "formula": "AlC5H2O2F6", "abbreviations": {"hfac": "hexafluoroacetylacetonate, C5HO2F6"}, "face": "θ-CuAl₂(101)", "about": "Part of a network of reactions for the thermal atomic layer deposition of CuAl2 on itself. The slab was cut from the crystal at rev-vdW-DF2's lattice (a = 6.044, c = 4.870 Å), and is 6.3 Å thick, with its lowest 42% of atoms held and Al and Cu outermost. In rev-vdW-DF2 its surface energy is 20% above that of the lowest face that was tried, (001), at chemical potentials midway between those of the film's equilibria with its two neighbouring solids. In rev-vdW-DF2's tests of this slab with Cl, CO and an adatom, a finer k-mesh than the energies' moved an energy of adsorption by up to 0.03 eV (2.5%), a wider cell (where the site was the same) by 0.01 eV (1.1%), and more held layers by 0.11 eV (10.4%), where the percentages are of those energies' mean size. By rev-vdW-DF2's static energies this ending would take up more Al even at the film's Al-poor limit, so a lone fragment here binds to a face that would probably be partly covered. The film is taken to be this form of the crystal, though it may grow in another, or be amorphous.", "method": "Plane-wave PAW DFT. rev-vdW-DF2 made the structures and vibrations, from starts that learned potentials proposed, and r²SCAN+rVV10, optB88-vdW and RPBE are single points on those structures. optB88-vdW is close kin to rev-vdW-DF2, so their agreement shows little, and RPBE has no dispersion, so it binds large fragments too weakly. A star marks what is adsorbed. Each fragment is alone in its cell on a clean face, where a film that grows is crowded and rough. Energies are electronic, with no zero-point energy unless they say so. The slab is Al64Cu32, with its lowest 40 atoms held, in a cell of 1.88 nm² by 25 Å, with a dipole correction. Its k-mesh is 2×2 shifted for structures and 2×2 shifted for energies, which are extrapolated from a Gaussian smearing of 0.2 eV. Each energy had a search for lower electronic states. rev-vdW-DF2's also tested for a magnet, and the other methods have spin only where it found one. Free molecules and solids were relaxed in rev-vdW-DF2 too, in cells and meshes of their own, and each method has one cutoff for them and the slab. Atoms count as bonded within 1.22 times the sum of their covalent radii plus 0.1 Å, and hollows of different stacking aren't told apart. Wavenumbers are with the slab held still, so by the reduced mass the stretch of a bond to one of its atoms is too low, by up to about half where that atom is much the lighter.", "search": "The learned potential PET-MAD relaxed 112 starts, which were made by docking it at random sites. It then tried 96 changes to the lowest. Another learned potential relaxed 144 more starts. DFT relaxed 4 of the proposed structures.", "known_errors": ["Against 9 binding energies of H, O and small molecules on Ru, Rh and Ir, derived from measurements, the mean absolute error was 0.33 eV (29% of the mean size) in rev-vdW-DF2, 0.49 (43%) in r²SCAN+rVV10, 0.33 (29%) in optB88-vdW and 0.29 (25%) in RPBE. In rev-vdW-DF2, all of them were too strong. RPBE's error is mostly that of NH₃ and two alkanes, which it binds too weakly or not at all. In rev-vdW-DF2, 7 differences between them of over 0.2 eV (0.61 on average) were 25% off, and 100% had the right sign. So rev-vdW-DF2 missed our pass mark (0.2 eV and 25%, with differences under 50% off and 85% right in sign). Trends between faces are barely tested. No measured case had a halogen, a precursor or a large ligand, or was on Mo or a compound.", "In all 26 whole reactions that were checked against tabulated enthalpies (of metal halides, carbonyls and RuO₄), all four methods put the way from the gaseous precursor to the film too far uphill, by a mean 1.6 to 1.9 eV a molecule (47% to 57% of the mean size). Their spread doesn't show this error, and how it's shared among the steps is unknown.", "A random 75 early fragments were searched again, about three times as hard and from another seed. In rev-vdW-DF2 that found a state over 0.1 eV lower (3% of a mean formation energy) in 6 of them, by at most 0.8 eV. The larger ones among them had had about 50 to 65 starts on PET-MAD, where later ones have 112."], "first_starts_that_became_something_else_on_PET-MAD": {"Al(hfac)* + H*": 15, "AlH(CF2C(O)CHC(CF3)O)* + F*": 10, "AlH(CF2C(O)CHC(CF3)O)F*": 5, "AlH(CF3C(O)CHC(CF)O)* + 2 F*": 4, "others": 10}, "formation_energy_eV": {"reaction": "Al(solid) + 2 H2O(g) + 5 CH4(g) + 6 HF(g) → AlH(hfac)* + 14 H2(g)", "rev-vdW-DF2": 6.68, "r²SCAN+rVV10": 7.23, "optB88-vdW": 6.05, "RPBE": 9.97, "range": "3.92 eV, 52% of their mean size (1.18 eV without RPBE)", "signs": "agree"}, "in_rev-vdW-DF2": {"bonded": "Al to 2 Al and 1 Cu; O to 1 Al (×2); C to 1 Al", "bonds_to_the_slab_Å": {"Al1–Cu(s)": [2.4], "Al1–Al(s)": [2.95, 2.98], "O3–Al(s)": [1.96], "C4–Al(s)": [2.14], "O8–Al(s)": [1.96]}, "own_bonds_Å": {"Al1–H2": 1.58, "Al1–O3": 1.86, "O3–C4": 1.45, "C4–C5": 1.48, "C5–C7": 1.34, "Al1–O8": 1.88, "C7–O8": 1.38, "C7–C9": 1.51, "C9–F10": 1.36, "C9–F11": 1.35, "C9–F12": 1.36, "C4–C13": 1.53, "C13–F14": 1.36, "C13–F15": 1.36, "C13–F16": 1.36}, "bader_charge_e": -1.15, "bader_charges_e": {"Al1": 2.19, "O3": -1.42, "C4": -0.01, "C5": -0.02, "C7": 0.48, "O8": -1.44, "C9": 1.74, "F10": -0.64, "F11": -0.63, "F12": -0.61, "C13": 1.71, "F14": -0.64, "F15": -0.62, "F16": -0.65}, "work_function_eV": {"clean": 4.58, "with_it": 4.87}, "d_band_centre_of_the_bonded_atoms_when_clean_eV": -3.3, "largest_move_of_a_slab_atom_Å": 0.46, "poses_and_their_eV_above_it_on_the_structures_mesh": [["Al to 2 Al and 1 Cu; O to 1 Al (×2); C to 1 Al", 0.0], ["Al to 2 Al and 1 Cu; O to 1 Al (×2); C to 1 Al", 0.13], ["Al to 1 Al and 1 Cu; O to 1 Al; C to 1 Cu; C to 1 Al", 0.25]], "structure_Å": "Al1 0.00 0.00 1.90; H2 0.48 -0.55 3.31; O3 -1.75 -0.44 1.46; C4 -2.91 0.36 1.82; C5 -2.60 1.63 2.51; H6 -3.44 2.08 3.03; C7 -1.43 2.30 2.57; O8 -0.26 1.86 1.98; C9 -1.25 3.54 3.40; F10 -0.68 4.55 2.70; F11 -2.43 4.00 3.89; F12 -0.44 3.29 4.46; C13 -3.78 -0.46 2.77; F14 -4.95 0.19 3.03; F15 -3.18 -0.70 3.97; F16 -4.11 -1.68 2.27; Al(s) -1.53 -1.29 -0.30; Cu(s) 0.83 -0.05 -0.35; Al(s) 0.43 2.38 0.22; Al(s) -3.89 0.89 -0.01"}, "run_times": ["a search for a fragment's poses with the learned potential PET-MAD (112 atoms): 831 s on 16 vCPUs (AMD EPYC).", "relaxations with a learned potential, and not DFT (112 atoms): 31 s on one shared H100.", "rev-vdW-DF2 relaxation of a slab, 5 runs (96 to 112 atoms): 108 to 243 s each on 16 vCPUs (AMD EPYC, Intel Xeon).", "rev-vdW-DF2 single point on a slab, with a search for lower electronic states, 3 runs (96 to 112 atoms): 40 to 200 s each on 16 vCPUs (AMD EPYC, Intel Xeon).", "r²SCAN+rVV10 single point on a slab, with a search for lower electronic states, 2 runs (96 to 112 atoms): 106 to 136 s each on 16 vCPUs (AMD EPYC, Intel Xeon).", "optB88-vdW single point on a slab, with a search for lower electronic states, 2 runs (96 to 112 atoms): 31 to 47 s each on 16 vCPUs (AMD EPYC).", "RPBE single point on a slab, with a search for lower electronic states, 2 runs (96 to 112 atoms): 27 to 41 s each on 16 vCPUs (AMD EPYC).", "rev-vdW-DF2 force constants of an adsorbate by finite differences in the DFT code, 3 runs (112 atoms): 1,274 to 2,566 s each on 16 vCPUs (Intel Xeon)."]}